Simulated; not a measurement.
{"film": "organosilicate glass (SiCOH) with CH₂ as a quarter of its bridges", "guest": "Rb", "method": "Plane-wave PAW DFT in our DFT code, at Γ, in fixed periodic cells with one added atom of the guest. Many starts were proposed by a learned potential, and r²SCAN found every structure here, with a cutoff of 330 eV, coarse grids and a held total spin. Energies are single points at those structures, with a free spin and the program's search for lower electronic states, in r²SCAN, r²SCAN+rVV10 and PBEsol at 570 eV, and in HSE06 and DD-PBE0 at 510 eV. (The cutoffs are smooth, and the program's warnings quote their upper ends, 10% higher.) Another method may prefer another site, spin or path than r²SCAN's. DD-PBE0 is PBE0 with 1/ε∞ of exact exchange, here 0.44. A full shell with a wide gap was tested for a magnetic state only in r²SCAN. There is no spin–orbit coupling, and no thermal or zero-point term. A cell's highest filled and lowest empty Kohn–Sham levels are given where they lie at the guest, shifted for its images, which can put them outside the gap.", "cells": "The film is modelled by 5 periodic cells, with no surface, which were chosen from 12 for a low energy and a wide gap. Each was built from chosen groups, with no dangling bond, by Wooten, Winer and Weaire's bond switching on our own rough springs, at a chosen 1.75 g/cm³, so its chemistry is assumed, and a deposited film has more defects. The learned potential PET-MAD-S 1.6 then relaxed each, with or without a brief anneal, and kept whichever of 50 or more local disturbances lowered it, and r²SCAN+rVV10 relaxed it to zero stress. This record uses 3 of them.", "check_against_measurements": "We found no measured energy of solution or charge level to check these against. Ten ions' bonds in silica, two silicate glasses and As₂Se₃ were a mean of 3.7% from those in X-ray absorption, and mostly too long, which missed our mark of 3%. The measured ions have compensating charges nearby, which these lack, and six are in a glass of another composition.", "known_errors": "Cells scatter by a median 0.14 eV, and in 10 trials another seed's first search moved the stablest energy by a mean of 0.15 eV (each about 6% of a typical one), and at worst by 0.65 eV. In cells four times as large, 9 energies at charge +1 moved by a mean of 0.02 eV (about 1%), 16 at +2 by 0.10 eV (2%), and 10 at higher charges by 0.25 eV (5%), and at worst by 0.53 eV. About a tenth of charged sites have a potential that is centred away from the guest, and can be further off. VASP's r²SCAN, at the same structures, differed from 21 energies of solution by a mean of 0.04 eV (1.5%). A search twice as hard found a site over 0.1 eV lower for 16 of 81 charges, and ended that much higher for 3. Real films have rarer and deeper sites, and other defects, than a few small cells do, and their density may differ.", "film_alone": {"atoms_in_a_cell": {"Si": 32, "C": 16, "O": 48, "H": 32}, "density_g_per_cm3": 1.85, "r²SCAN_permittivity_at_Γ_as_a_median_of_three_cells": {"static": 3.51, "optical": 2.25}, "gap_at_Γ_eV": {"r²SCAN": 5.6, "r²SCAN+rVV10": 5.43, "PBEsol": 5.04, "HSE06": 6.34, "DD-PBE0": 8.67}}, "definitions": "An energy of solution is that of moving one atom from its own crystal (bcc Rb, relaxed in each semilocal method on a dense mesh), or from the vacuum, to the lowest site found in a cell. Any electrons go to or from the middle of that method's gap. A real contact sets another Fermi level, and each eV higher adds the charge × 1 eV, so a negative energy needn't mean that the metal dissolves. A charge is the whole cell's, and needn't be the guest's oxidation state. Its images are corrected by Kumagai and Oba's scheme. Charges from 0 to +1 were tried. A learned potential relaxed over 100 starts in a cell, in its voids and its bonds, and at each charge r²SCAN relaxed the lowest few and some others. The guest replaces no atom, so a slow reaction with the film could end lower. A charge has values only if r²SCAN leaves no loose electron, hole or spin in the film in at least half of the cells, though the film's own bonds may take up or give a pair of electrons. A level under 0 or over the gap lies in a band. Two of the film's atoms count as bonded up to 0.33 Å over their covalent radii's sum, unless both are Si, Ge, B or P and they share two or more N, O or C neighbours. A bond is listed as broken or made only if their distance also changes by over 0.5 Å, and a metal's contacts with metals, Si or Ge aren't listed.", "stablest_charge_at_mid-gap": {"r²SCAN": "+1", "r²SCAN+rVV10": "+1", "PBEsol": "+1", "HSE06": "+1", "DD-PBE0": "+1"}, "its_mean_energy_of_solution_eV": {"from_its_crystal": {"r²SCAN": -1.64, "r²SCAN+rVV10": -1.87, "PBEsol": -1.44}, "from_the_free_atom": {"r²SCAN": -2.38, "r²SCAN+rVV10": -2.7, "PBEsol": -2.27, "HSE06": -2.37, "DD-PBE0": -2.65}}, "references'_moments_μB": {"the_free_atom": 1.0}, "methods_agree_on": {"the_sign_from_its_crystal": true, "the_sign_from_the_free_atom": true}, "by_charge": {"+1": {"mean_from_its_crystal_eV": {"r²SCAN": -1.64, "r²SCAN+rVV10": -1.87, "PBEsol": -1.44}, "mean_from_the_free_atom_eV": {"r²SCAN": -2.38, "r²SCAN+rVV10": -2.7, "PBEsol": -2.27, "HSE06": -2.37, "DD-PBE0": -2.65}, "r²SCAN_lowest_sites": {"cell 1": {"from_its_crystal_eV": -1.68, "charge_correction_in_that_eV": 0.55, "film's_bonds_changed": "none", "neighbours_Å": "O 2.87, O 2.96, O 3.03, O 3.17", "guest's_Bader_charge_e": 0.94, "cell's_moment_μB": 0, "atoms_within_3.6_Å_of_the_guest_xyz": "O 1.49 -1.81 1.65; O -1.07 2.53 1.09; O 2.84 -0.98 -0.44; O -0.61 0.84 3.00; H -1.21 -2.86 1.45"}, "cell 2": {"from_its_crystal_eV": -1.68, "charge_correction_in_that_eV": 0.53, "film's_bonds_changed": "none", "neighbours_Å": "H 2.90, O 2.94, O 3.12, O 3.18, O 3.24, O 3.38", "guest's_Bader_charge_e": 0.93, "cell's_moment_μB": 0, "atoms_within_3.6_Å_of_the_guest_xyz": "H 1.52 -1.49 -1.96; O -1.22 2.63 -0.46; O -1.76 -2.02 1.61; O 2.95 -1.17 -0.02; O 2.91 1.36 0.44; H 0.03 -2.44 -2.14; O 1.13 3.17 0.33; C 1.04 -2.28 -2.54"}, "cell 3": {"from_its_crystal_eV": -1.55, "charge_correction_in_that_eV": 0.51, "film's_bonds_changed": "none", "neighbours_Å": "O 2.79, O 2.87, O 2.93, H 2.95, O 3.12", "guest's_Bader_charge_e": 0.92, "cell's_moment_μB": 0, "atoms_within_3.6_Å_of_the_guest_xyz": "O 2.29 -0.33 1.56; O 0.71 2.71 0.60; O -2.82 -0.34 0.70; H -1.44 -1.84 -1.80; O 1.93 -2.45 -0.01; H 2.44 -0.52 -2.17; C -2.24 -2.36 -1.27; O 2.94 1.84 -0.43; Si 2.88 -1.81 1.16"}}}}, "charges_with_no_value": {"0": "In r²SCAN an electron lies in the film, away from the guest, in most or all of the cells."}, "run_times": ["the guest's starting places, by geometry alone, 3 runs: 15 to 16 s each on 4 vCPUs (Intel Xeon).", "relaxations with a learned potential, and not DFT, 12 runs (129 atoms): 6 to 34 s each on one shared H100.", "relaxations at each charge, in r²SCAN at the searches' cutoff, in our DFT code, 3 runs (129 atoms): 515 to 2,267 s each on 8 vCPUs (AMD EPYC, Intel Xeon).", "single points in r²SCAN, then r²SCAN+rVV10, then PBEsol, with the search for lower states, in our DFT code, 6 runs (128 to 129 atoms): 62 to 186 s each on 8 vCPUs (AMD EPYC, AMD EPYC 9755, Intel Xeon).", "single points in HSE06, then DD-PBE0, with the search for lower states, in our DFT code, 3 runs (128 atoms): 14 to 16 s each on one H200.", "single points in HSE06, then DD-PBE0, with the search for lower states, in our DFT code, 3 runs (129 atoms): 16 to 25 s each on one H100.", "relaxations of the film with the guest taken out, in r²SCAN at the searches' cutoff, in our DFT code, 3 runs (128 atoms): 50 to 127 s each on 4 vCPUs (AMD EPYC, Intel Xeon).", "the free atom in r²SCAN, in our DFT code (1 atoms): 24 s on 8 vCPUs (AMD EPYC).", "the free atom in r²SCAN+rVV10, in our DFT code (1 atoms): 31 s on 8 vCPUs (AMD EPYC).", "the free atom in PBEsol, in our DFT code (1 atoms): 10 s on 8 vCPUs (AMD EPYC).", "the free atom in HSE06, in our DFT code (1 atoms): 27 s on 8 vCPUs (AMD EPYC).", "the free atom in DD-PBE0, in our DFT code (1 atoms): 44 s on 8 vCPUs (AMD EPYC).", "the guest's own crystal, relaxed in r²SCAN, in our DFT code (1 atoms): 12 s on 8 vCPUs (AMD EPYC).", "the guest's own crystal, relaxed in r²SCAN+rVV10, in our DFT code (1 atoms): 15 s on 8 vCPUs (AMD EPYC).", "the guest's own crystal, relaxed in PBEsol, in our DFT code (1 atoms): 9 s on 8 vCPUs (AMD EPYC)."]}